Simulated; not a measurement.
{"formula": "ZrSi2O6", "space_group": "C2/c", "property": "point defect", "of": {"defect": "interstitial Zr"}, "method": {"name": "r²SCAN supercell at one k-point, searched from several starting structures in PBEsol, relaxed in VASP, given its energies by single points in our DFT code, corrected for its size, and set against HSE06's band edges", "program": "VASP 6.6.1 for the supercells' structures, with our DFT code for their energies, our DFT code for the band edges and the permittivity, and pydefect 0.10.1 for the correction", "known_error": "This sort of defect wasn't checked systematically, but donors' levels deeper than 0.1 eV were 0.4 eV from measured ones on average, and anion vacancies' 0.6 eV; formation energies were 0.5 eV off for Schottky and Frenkel pairs, nearly all in halides, and a like calculation of neutral oxygen vacancies was 0.8 eV off. All those tests but the oxygen vacancies' had VASP's energies for the supercells, and not our DFT code's. The cells weren't relaxed again in our DFT code, which would usually change the energies only slightly. A capture's relaxation and emission peak are more sensitive to that."}, "notes": ["Charges from +4 to −2 were calculated, in a supercell of 72 atoms whose images lie 9.9 Å apart. There, at one mean-value k-point, away from Γ, VASP relaxed 21 defect structures with PBEsol, and then, with r²SCAN, the best at each charge that the defect held. A relaxation stops, often at its first step in the second functional, once it is predicted to gain under 4 meV more in the first or 8 meV in the second, and that gain is counted. One that runs out of steps may have up to 50 meV left. The size correction (after Kumagai and Oba) uses a static permittivity of 6.6 to 8.1 by axis.", "Where Zr has a partly filled d or f shell, its levels are less sure, since r²SCAN misplaces such a shell.", "The remaining notes are on the crystal's structure and ground state.", "The gap in r²SCAN is typically 20 to 30% too narrow, by our tests."], "caution": "Some of these results are doubtful; see the notes after them.", "structure": {"cell": {"a": 9.901, "b": 9.202, "c": 5.373, "beta": 109.2}, "sites": [["Zr", "4e", 0, 0.1175, 0.25], ["Si", "8f", 0.2011, 0.4208, 0.2432], ["O", "8f", 0.1228, 0.0643, 0.6418], ["O", "8f", 0.1447, 0.2553, 0.2124], ["O", "8f", 0.1442, 0.4998, 0.9595]], "relaxed_in": "r²SCAN", "starting_structure": "a calculated one from the Alexandria database"}, "values": {"host_band_gap_eV": 6.79, "stable_charges": [4, 3, 2, 1, 0, -1, -2], "transition_levels": [{"charges": "+4/+3", "above_valence_band_eV": 2.79, "below_conduction_band_eV": 3.99}, {"charges": "+3/+2", "above_valence_band_eV": 3.89, "below_conduction_band_eV": 2.9}, {"charges": "+2/+1", "above_valence_band_eV": 4.75, "below_conduction_band_eV": 2.04}, {"charges": "+1/0", "above_valence_band_eV": 5.49, "below_conduction_band_eV": 1.3}, {"charges": "0/-1", "above_valence_band_eV": 5.94, "below_conduction_band_eV": 0.85}, {"charges": "-1/-2", "above_valence_band_eV": 6.31, "below_conduction_band_eV": 0.48}], "formation_energy_with_fermi_level_at_valence_band_top_eV": {"+4": -11.75, "+3": -8.96, "+2": -5.07, "+1": -0.32, "0": 5.17, "-1": 11.1, "-2": 17.41}, "formation_energy_with_fermi_level_in_mid_gap_eV": 1.22, "growth_for_these_energies": {"favours_the_defect": "most", "chemical_potentials_from_elements_at_0_K_eV": {"Zr": -2.4}, "in_equilibrium_with": ["the phases into which the crystal would decompose, in its place", "elemental Si", "solid SiO₂ from the Materials Project", "solid ZrSiO₄ from the Materials Project"]}, "opposite_growth": {"chemical_potentials_from_elements_at_0_K_eV": {"Zr": -9.27}, "in_equilibrium_with": ["the phases into which the crystal would decompose, in its place", "O₂ gas at 1000 K and 1 bar", "solid SiO₂ from the Materials Project", "solid ZrSiO₄ from the Materials Project"], "adds_to_formation_energy_eV": 6.86}, "unpaired_electrons": {"+4": 0, "+3": 1, "+2": 2, "+1": 3, "0": 2, "-1": 1, "-2": 0}, "capture_of_a_carrier": {"charge_before": 2, "captures": "hole", "zero_phonon_line_eV": 3.89, "relaxation_energy_eV": 0.97, "mean_phonon_energy_meV": 71, "huang_rhys_factor": 13.6, "classical_barrier_to_nonradiative_capture_eV": 2.2, "emission_peak_if_radiative_eV": 2.92, "emission_width_at_300_K_eV": 0.66}}, "ground_state": {"method": "r²SCAN", "program": "our DFT code", "energy_above_hull_meV_per_atom": 58, "magnetic_order": "none"}, "notes_on_the_results": {"notes": ["Aligned by the mean electrostatic potential, HSE06's valence-band top lies 0.82 eV below r²SCAN's, and its conduction-band bottom 0.38 eV above r²SCAN's, whose gap is 5.58 eV with the supercell's settings. Unless it is said below, a deep level stays put while those edges move, so its depth changes by that edge's shift.", "The formation energies and levels are from single points in our DFT code with r²SCAN, at the same k-point, on the structures that VASP relaxed: the perfect cell's and the defect's at charges of +4, +3, +2, +1, 0, −1 and −2. The elements' energies are our DFT code's too, as the chemical potentials are. The structures, the spins, the orbitals that decide which states count and the relaxation that follows a capture are VASP's. So are r²SCAN's own gap and band edges above, and the energy by which the perfect crystal traps a carrier, which therefore compares only roughly with the energies here.", "At a charge of +4, it has 8 O at 2.19 to 2.49 Å. At a charge of +3, with one unpaired electron and 81% of the atoms' spin on one Zr, it has 7 O at 2.20 to 2.50 Å. At a charge of +2, with two unpaired electrons and 71% of the atoms' spin on one Zr, it has 7 O at 2.19 to 2.66 Å. At a charge of +1, with three unpaired electrons and 59% of the atoms' spin on one Zr, it has 6 O at 2.30 to 2.55 Å. At a charge of 0, with two unpaired electrons and 51% of the atoms' spin on one Zr, it has 6 O at 2.31 to 2.63 Å.", "These energies put the crystal 58 meV per atom above its competing phases of other formulas, so it is taken as level with them, which narrows the chemical potentials' range or fixes them. From its element at 0 K, whatever else that would form, it costs 2.40 eV less.", "At a charge of +2 the defect can capture a hole from the valence-band top, which frees 3.89 eV. The atoms then move, by 3.4 amu^½ Å in mass-weighted distance, and give 0.97 eV to phonons, so the emission peaks at 2.92 eV. Of that relaxation, 0.44 eV is the correction for the cell's size, mostly for the ions' polarisation beyond it. The motion and its forces are only those within the cell. By the forces that set off that motion, the phonons' mean energy is 71 meV, and so the Huang–Rhys factor is 14. That makes the band 0.62 eV wide at half its height in the cold, and 0.66 eV at 300 K. The two states' parabolas cross 2.2 eV up, which is the classical barrier to capture without light. Any error in HSE06's gap passes into these energies. Stiff modes rule the phonons' mean energy, so the Huang–Rhys factor is a lower bound. This isn't the light of a transition within Zr's own d or f shells, which wasn't calculated. The hole is taken from its band's edge, though by this method it first traps itself in this crystal, by 0.84 eV, which would lower the zero-phonon line by as much. In our tests in GaN, this method's emission peaks were 0.15 to 0.9 eV too low.", "O₂ is taken as no richer than at 1000 K and 1 bar, and all else is at 0 K. With the Fermi level less than 2.99 eV above the valence-band top its energy is below zero, so it would form until it had pushed the Fermi level back. No growth is in equilibrium with so unstable a crystal. Its own atoms' chemical potentials are on average 0.06 eV higher than those that are used, and one element's may be many times that, which would shift the formation energies, but not the levels.", "The size correction reaches 5.2 eV, so the energy at a charge of +4, +3 and +2 is less sure. By this method, the last electron at a charge of −1 and −2 is bound hardly more deeply, if at all, than one that traps itself in the perfect crystal, which gains 0.96 eV with its self-interaction avoided. So it may belong or pass to the host, and those charges may not be stable. Its structure at a charge of −1 and −2 isn't described here, and may differ by bonds that are broken or made. Each charge's spin was chosen at a k-point that splits degenerate levels, and in PBEsol unless another came close there, so a higher one may be the true one. Only its likeliest places were calculated, so a lower one may have been missed. Only the nearest neighbours are listed, so longer bonds may be left out. HSE06 often makes so wide a gap too narrow, by a few tenths of an eV or, in the widest, by over 2 eV, so levels may lie further from one edge or both than is given, and one just inside the true gap may be missed. The edges' error also passes into the formation energies of charged states, and of those with a shallow or localised carrier."]}, "run_times": {"this_property": ["Our DFT code, r²SCAN single point, 9 runs: from 8 s (18 atoms, 45 k-points) to 1.8 min (73 atoms, 1 k-point, spin-polarised, charged cell) on 4 vCPUs (Intel Xeon), summing to 5.8 min.", "Our DFT code, HSE06 single point with band energies (18 atoms, 24 k-points, bands at 3 k-points): 52 s on 16 vCPUs (Intel Xeon).", "Our DFT code, r²SCAN single point with band energies (18 atoms, 90 k-points, bands at 4 k-points): 53 s on 4 vCPUs (AMD EPYC 7R43).", "Our DFT code, r²SCAN DFPT Γ-point phonons, permittivity and Born charges with their ground state (18 atoms, 45 k-points, further k-points of its own for the field's response): 26 s on 16 vCPUs (AMD EPYC).", "pydefect, finite-size charge corrections, 27 runs: 2 to 4 s each on 4 vCPUs (AMD EPYC), summing to 66 s.", "Its runs, timed or not, include those on the perfect crystal, and any on an element, but not those behind its hull of competing phases."]}}